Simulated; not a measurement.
{"material": "amorphous SiO₂/largely crystalline HfO₂ with an oxide layer of 50% Hg and 50% Mo", "family": "dipole layers between amorphous silica and largely crystalline hafnia", "design": {"dopant": "Mo", "codopant": "Hg", "share": 50}, "added_cations_1e14_per_cm2": {"Hg": 3.63, "Mo": 3.63}, "method": "Learned potentials made this structure. NEP89 quenched the two films, and PET-MAD relaxed them, and then, with every mass set to 25 u, melted the middle of the stack at 5000 K, held it at 3200 K for 4.5 ps, cooled it to 1400 K in 9 ps and then to 100 K, and relaxed it. r²SCAN at 500 eV (PAW, Γ point, dipole correction) then relaxed it for up to 12 steps, towards 0.12 eV/Å. Atoms tagged 0 stayed where the potentials put them, and those tagged 2 moved as one body. The undoped stacks' and crystalline oxides' values were calculated beforehand in the DFT code, with the same PAW files. A threshold shift is the vacuum step of a blank, which is the same stack with a layer of HfO₂, less this stack's.", "check_against_measurements": "This method missed its check: for six elements, differences between mean shifts were 0.32 V off, where 0.25 was allowed and predicting no change gives 0.44. That supports a large change's direction, and not its size. The other quantities are unchecked. No measured shift was compared for Hg. No measured shift was compared for Mo.", "limits": "There is no silicon channel, gate metal or fixed charge, and the layer was put at the interface by hand. The potentials have no explicit long-range electrostatics. PET-MAD's energies favour large dipoles more than r²SCAN's do, so it probably exaggerates differences between layers. The slab's free faces can set its gap. The melt's height is fixed by an assumed volume for each oxide, which the added thickness mostly repeats.", "note": "This is one small glass. Its step scatters from glass to glass by 0.6 to 1.2 V, depending on the layer, so only the mean of many is a prediction. A state's shares are as the DFT code divides it among the atoms, and another division would give other shares.", "zero_of_the_shifts": "The blank only adds HfO₂ to HfO₂, which should shift nothing, yet its vacuum step lies 0.26 ± 0.05 V from that of the stack with no layer, for an unknown cause. So the zero of these shifts is unsure by about that much, and those from the blank were mostly more negative than the measured ones.", "threshold_shift_of_all_cells_V": {"mean": -0.669, "standard_error": 0.073, "cells": 98, "mean_from_the_stack_with_no_layer": -0.416}, "r2SCAN": {"vacuum_step_hafnia_less_silica_eV": 0.057, "slab_gap_eV": 1.326, "highest_filled_state_shares": {"O": 0.94, "Si": 0.0, "Hf": 0.05, "Hg": 0.0, "Mo": 0.0}, "lowest_empty_state_shares": {"O": 0.47, "Si": 0.04, "Hf": 0.0, "Hg": 0.47, "Mo": 0.02}, "threshold_shift_V": -1.985, "largest_force_left_eV_per_angstrom": 0.581, "dopants": {"Hg": {"effective_coordination_number": 2.76, "oxygen_bond_angstrom": 2.119, "share_of_its_oxygens_on_Si": 0.42, "share_of_its_oxygens_on_Hf": 0.5}, "Mo": {"effective_coordination_number": 4.06, "oxygen_bond_angstrom": 1.794, "share_of_its_oxygens_on_Si": 0.28, "share_of_its_oxygens_on_Hf": 0.44}}, "Si_O_Si_bridges": 42, "oxygens_on_one_Si": 12, "O_O_bonds": 0}, "structure_from_the_learned_potentials": {"cell_angstrom": [10.5, 10.5, 30.0], "elements": "O O O O Si O O Si Si Si O O Si O O O O Si Si O O O O O Si Si O Si O O O O O Si Si Si O Si Si Si Si O O O O O O Si O O O O O O O O O O Si Si Si O O Si O O Si O O O Si O O O O O Hf O O Hf O O O O Hf O O O O O O O Hf O Hf O Hf O O Hf O O Hf Hf Hf Hf O Hf Hf O O Hf O O Hf O O O O O O Hf Hf O Hf O O O O O Hf Hf Hf O O Hf O Hf O O Hf O O O O Hg O O O O Mo O O O Mo Mo O O Hg Hg O O O Mo Hg O O O", "tags": "101101000001100010010001011001010111111110001101100101011110111010010001211112222122122111112211122211121112211212122121211121121212222212211222111111111111111111111111", "positions_angstrom": [[1.881, 8.101, 9.714], [8.428, 9.501, 7.438], [1.226, 2.632, 9.585], [0.591, 9.024, 12.818], [6.46, 1.243, 5.962], [7.608, 6.22, 11.034], [7.334, 5.438, 5.679], [0.918, 10.482, 6.476], [5.293, 10.36, 8.207], [8.407, 6.592, 6.137], [3.147, 2.494, 6.045], [10.085, 9.884, 15.104], [7.365, 7.811, 11.175], [2.041, 4.934, 6.015], [6.105, 4.55, 7.929], [6.341, 0.931, 7.554], [5.241, 0.024, 9.804], [0.314, 2.493, 8.289], [7.405, 8.448, 8.134], [2.088, 0.192, 9.837], [0.814, 1.424, 7.198], [8.409, 8.034, 5.307], [5.873, 8.886, 7.745], [5.343, 4.976, 10.324], [0.693, 5.272, 6.883], [9.428, 9.847, 16.595], [5.538, 1.902, 14.868], [3.574, 0.929, 6.09], [9.287, 2.164, 8.682], [5.212, 2.592, 9.395], [3.861, 0.274, 7.566], [3.228, 2.355, 11.088], [2.281, 0.068, 5.578], [1.136, 9.46, 9.327], [9.824, 9.44, 11.849], [0.871, 9.178, 14.442], [0.285, 6.201, 17.645], [1.506, 6.502, 9.681], [8.504, 2.513, 10.062], [6.844, 4.805, 11.066], [10.051, 1.72, 12.51], [7.872, 6.982, 7.629], [10.147, 10.115, 5.528], [5.003, 0.852, 5.292], [8.643, 8.349, 12.034], [0.17, 6.166, 10.542], [0.218, 3.897, 7.548], [5.878, 1.439, 10.315], [1.033, 1.353, 11.954], [9.927, 5.966, 6.112], [1.153, 6.205, 8.11], [5.922, 8.066, 11.852], [7.592, 0.254, 5.302], [10.299, 9.558, 10.28], [3.555, 4.084, 8.056], [7.472, 1.29, 10.198], [4.388, 3.563, 13.224], [6.782, 4.288, 12.572], [1.897, 1.607, 10.624], [6.264, 4.364, 6.297], [4.152, 2.217, 12.412], [9.431, 2.711, 11.381], [2.844, 5.83, 10.289], [4.898, 4.13, 8.969], [7.685, 3.89, 10.028], [6.743, 2.852, 5.847], [3.355, 4.049, 6.43], [0.954, 7.595, 14.921], [0.94, 9.397, 7.68], [4.732, 4.597, 5.742], [8.635, 9.6, 5.829], [7.506, 8.51, 9.724], [4.484, 9.522, 22.893], [3.55, 0.979, 13.257], [0.966, 0.458, 19.806], [1.06, 3.574, 18.533], [7.001, 2.717, 20.627], [7.253, 0.776, 24.652], [1.955, 9.52, 22.686], [0.713, 2.522, 24.275], [7.252, 7.778, 24.664], [8.311, 5.952, 18.951], [7.252, 4.271, 24.659], [4.809, 4.276, 24.701], [2.55, 3.771, 17.298], [4.809, 7.77, 24.704], [4.488, 2.524, 22.888], [5.801, 7.826, 17.143], [2.472, 8.092, 17.24], [8.373, 0.756, 21.075], [2.737, 4.243, 21.047], [3.16, 0.872, 21.033], [5.958, 2.523, 24.281], [9.731, 9.522, 22.896], [7.126, 5.971, 20.574], [6.07, 7.709, 20.188], [9.63, 4.196, 19.11], [4.81, 0.775, 24.704], [7.204, 6.031, 22.703], [5.956, 9.522, 24.284], [0.085, 5.656, 20.161], [9.803, 5.276, 14.338], [9.573, 0.96, 19.385], [0.707, 6.023, 24.277], [1.908, 2.488, 20.376], [2.14, 9.477, 20.55], [6.264, 10.016, 18.654], [3.369, 7.772, 23.172], [5.952, 6.023, 24.284], [0.89, 3.621, 15.888], [10.384, 2.654, 20.343], [8.616, 7.774, 23.186], [2.905, 5.664, 18.694], [7.202, 9.524, 22.699], [7.173, 9.51, 20.472], [4.486, 6.025, 22.884], [10.065, 4.276, 24.706], [5.603, 4.644, 15.447], [2.006, 7.776, 24.65], [7.867, 3.264, 14.759], [9.732, 6.026, 22.891], [1.974, 6.063, 20.503], [4.475, 0.705, 19.172], [8.408, 4.299, 21.072], [3.372, 4.274, 23.169], [8.202, 2.576, 19.039], [10.143, 2.377, 13.955], [1.959, 2.525, 22.686], [3.121, 7.674, 21.134], [2.006, 4.27, 24.644], [3.769, 0.727, 15.291], [3.374, 0.773, 23.17], [8.62, 4.275, 23.184], [10.066, 0.774, 24.704], [9.735, 2.526, 22.892], [0.711, 9.52, 24.276], [0.903, 8.017, 19.95], [8.623, 0.774, 23.181], [2.006, 0.771, 24.64], [5.883, 1.008, 20.57], [9.667, 7.545, 19.119], [1.956, 6.029, 22.691], [10.063, 7.771, 24.708], [7.208, 2.528, 22.698], [8.445, 7.716, 21.04], [3.505, 9.356, 12.418], [5.59, 1.674, 11.866], [5.94, 4.361, 20.295], [3.049, 2.314, 16.113], [4.641, 0.378, 17.14], [9.737, 3.748, 15.298], [3.364, 2.426, 18.839], [9.227, 0.332, 12.413], [8.806, 9.474, 19.325], [6.04, 9.478, 16.765], [1.525, 6.876, 16.546], [3.588, 9.485, 19.258], [2.232, 9.917, 14.847], [10.294, 5.743, 12.431], [4.245, 7.047, 11.147], [9.704, 0.713, 17.391], [9.941, 8.484, 17.292], [2.602, 5.533, 16.092], [6.101, 3.507, 14.307], [4.498, 6.976, 18.976], [7.787, 9.755, 16.312], [5.209, 9.601, 15.18], [9.144, 4.06, 16.938]]}, "structure_after_r2SCAN": {"cell_angstrom": [10.5, 10.5, 30.0], "elements": "O O O O Si O O Si Si Si O O Si O O O O Si Si O O O O O Si Si O Si O O O O O Si Si Si O Si Si Si Si O O O O O O Si O O O O O O O O O O Si Si Si O O Si O O Si O O O Si O O O O O Hf O O Hf O O O O Hf O O O O O O O Hf O Hf O Hf O O Hf O O Hf Hf Hf Hf O Hf Hf O O Hf O O Hf O O O O O O Hf Hf O Hf O O O O O Hf Hf Hf O O Hf O Hf O O Hf O O O O Hg O O O O Mo O O O Mo Mo O O Hg Hg O O O Mo Hg O O O", "tags": "101101000001100010010001011001010111111110001101100101011110111010010001211112222122122111112211122211121112211212122121211121121212222212211222111111111111111111111111", "positions_angstrom": [[1.878, 8.059, 9.722], [8.428, 9.501, 7.438], [1.212, 2.601, 9.598], [0.588, 8.904, 12.682], [6.46, 1.243, 5.962], [7.485, 6.209, 10.956], [7.334, 5.438, 5.679], [0.918, 10.482, 6.476], [5.293, 10.36, 8.207], [8.407, 6.592, 6.137], [3.147, 2.494, 6.045], [10.018, 9.583, 14.982], [7.361, 7.778, 11.135], [2.041, 4.934, 6.015], [6.105, 4.55, 7.929], [6.341, 0.931, 7.554], [5.24, 0.027, 9.808], [0.314, 2.493, 8.289], [7.405, 8.448, 8.134], [2.023, 0.144, 9.827], [0.814, 1.424, 7.198], [8.409, 8.034, 5.307], [5.873, 8.886, 7.745], [5.283, 4.944, 10.32], [0.693, 5.272, 6.883], [9.385, 9.478, 16.489], [5.345, 1.926, 14.925], [3.574, 0.929, 6.09], [9.287, 2.164, 8.682], [5.209, 2.587, 9.37], [3.861, 0.274, 7.566], [3.236, 2.233, 11.052], [2.281, 0.068, 5.578], [1.108, 9.407, 9.319], [9.815, 9.346, 11.794], [0.872, 8.978, 14.324], [0.187, 5.852, 17.541], [1.428, 6.482, 9.698], [8.504, 2.481, 10.068], [6.765, 4.769, 11.086], [10.009, 1.626, 12.502], [7.872, 6.982, 7.629], [10.147, 10.115, 5.528], [5.003, 0.852, 5.292], [8.581, 8.294, 12.035], [0.094, 6.174, 10.554], [0.218, 3.897, 7.548], [5.887, 1.457, 10.277], [1.017, 1.33, 11.969], [9.927, 5.966, 6.112], [1.153, 6.205, 8.11], [5.841, 8.011, 11.806], [7.592, 0.254, 5.302], [10.229, 9.446, 10.205], [3.555, 4.084, 8.056], [7.47, 1.252, 10.168], [4.252, 3.507, 13.181], [6.607, 4.368, 12.591], [1.868, 1.544, 10.622], [6.264, 4.364, 6.297], [4.128, 2.162, 12.389], [9.408, 2.657, 11.395], [2.738, 5.754, 10.342], [4.898, 4.13, 8.969], [7.636, 3.838, 10.087], [6.743, 2.852, 5.847], [3.355, 4.049, 6.43], [0.976, 7.383, 14.721], [0.94, 9.397, 7.68], [4.732, 4.597, 5.742], [8.635, 9.6, 5.829], [7.449, 8.535, 9.731], [4.33, 9.12, 22.793], [3.665, 0.8, 13.17], [0.835, 0.062, 19.738], [0.872, 3.24, 18.441], [6.873, 2.33, 20.531], [7.099, 0.374, 24.553], [1.801, 9.118, 22.587], [0.559, 2.12, 24.175], [7.099, 7.376, 24.565], [8.168, 5.572, 18.848], [7.099, 3.869, 24.559], [4.656, 3.874, 24.602], [2.4, 3.58, 17.338], [4.655, 7.368, 24.604], [4.334, 2.122, 22.788], [5.512, 7.608, 16.828], [2.272, 7.847, 17.222], [8.257, 0.335, 20.958], [2.585, 3.851, 20.96], [3.038, 0.479, 20.92], [5.804, 2.121, 24.182], [9.577, 9.12, 22.796], [6.97, 5.588, 20.474], [5.953, 7.344, 20.052], [9.466, 3.824, 19.073], [4.657, 0.373, 24.604], [7.05, 5.629, 22.604], [5.802, 9.12, 24.185], [-0.079, 5.318, 20.069], [9.63, 5.174, 14.302], [9.457, 0.569, 19.285], [0.554, 5.621, 24.178], [1.768, 2.091, 20.329], [2.013, 9.076, 20.458], [6.171, 9.654, 18.483], [3.216, 7.37, 23.073], [5.798, 5.621, 24.185], [0.808, 3.575, 15.76], [10.259, 2.272, 20.272], [8.463, 7.372, 23.086], [2.826, 5.292, 18.679], [7.049, 9.122, 22.6], [7.082, 9.094, 20.38], [4.333, 5.623, 22.785], [9.911, 3.874, 24.606], [5.528, 4.67, 15.461], [1.852, 7.374, 24.551], [7.699, 3.207, 14.626], [9.579, 5.624, 22.792], [1.823, 5.669, 20.444], [4.307, 0.371, 19.114], [8.275, 3.916, 20.962], [3.219, 3.872, 23.07], [8.084, 2.18, 18.942], [9.999, 2.181, 13.979], [1.806, 2.123, 22.587], [2.994, 7.273, 21.017], [1.852, 3.868, 24.544], [3.65, 0.616, 15.301], [3.221, 0.371, 23.07], [8.467, 3.873, 23.085], [9.912, 0.372, 24.604], [9.582, 2.124, 22.792], [0.557, 9.118, 24.177], [0.781, 7.64, 19.835], [8.469, 0.372, 23.082], [1.852, 0.369, 24.541], [5.764, 0.622, 20.44], [9.559, 7.148, 19.005], [1.803, 5.627, 22.591], [9.91, 7.369, 24.609], [7.054, 2.126, 22.598], [8.31, 7.339, 20.929], [4.991, 9.685, 12.743], [5.615, 1.686, 11.844], [5.819, 3.97, 20.199], [2.827, 2.121, 16.079], [4.494, 0.068, 17.059], [9.658, 3.605, 15.256], [3.203, 2.079, 18.772], [9.2, 0.24, 12.322], [8.674, 9.067, 19.17], [5.963, 9.235, 16.664], [1.35, 6.665, 16.441], [3.5, 9.111, 19.18], [2.188, 9.772, 14.744], [10.238, 5.674, 12.457], [4.163, 6.935, 11.113], [9.644, 0.337, 17.287], [9.954, 8.106, 17.132], [2.512, 5.365, 16.09], [5.97, 3.494, 14.345], [4.337, 6.752, 18.806], [7.744, 9.296, 16.252], [5.267, 9.627, 14.975], [8.983, 3.71, 16.857]]}, "run_times": ["melt and quench of 2 cells with the learned potential PET-MAD, 64 runs (168 atoms): 3,523 to 6,731 s each on 4 vCPUs (AMD EPYC, Intel Xeon).", "r²SCAN relaxation, 121 runs (168 atoms): 166 to 1,417 s each on 16 vCPUs (AMD EPYC, Intel Xeon).", "HSE06 single point, 3 runs (168 atoms): 482 to 1,076 s each on 16 vCPUs (AMD EPYC, Intel Xeon)."]}